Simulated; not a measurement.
{"formula": "C13H11NO5", "space_group": "P-1", "property": "refractive index and optical absorption", "method": {"name": "r²SCAN+rVV10 by independent particles, moved to HSE06's gap, without excitons, local fields, phonons or spin–orbit coupling", "program": "dft", "known_error": "In our tests on three crystals of molecules or rare-gas atoms the refractive index was 6 to 9% too high, partly because their relaxed cells are denser than the measured ones."}, "notes": ["Local fields, which are strong in a molecule or a molecular ion, would lower the index most along its bonds, and can halve the birefringence, though they hardly changed a carbonate's.", "The onsets rest on HSE06's gap, which is too narrow in such crystals, and leave out excitons, which lower a real edge and so take back much of that error, or reverse it. In our two tests, that gap lay 0.3 and 0.4 eV above the measured edge of absorption.", "Coordinates of k are in the reciprocal axes of the conventional cell.", "The remaining notes are on the crystal's structure and ground state.", "In a crystal of molecules, the gap in r²SCAN+rVV10 was typically 35 to 45% narrower than by G₀W₀ in our tests."], "values": {"refractive_index_at_long_wavelengths": 1.8, "electronic_permittivity": 3.25, "refractive_index_at_589_nm": 1.88, "refractive_index_at_589_nm_by_polarisation": {"at 32° from b": 1.62, "at 32° from a": 1.87, "nearly perpendicular to the ab plane": 2.11}, "birefringence_at_long_wavelengths": 0.422, "birefringence_at_589_nm": 0.492, "abbe_number": 13, "onset_of_direct_absorption_at_1_per_μm_eV": 3.14, "onset_above_band_gap_eV": 0.11, "onset_of_direct_absorption_at_10_per_μm_eV": 3.66, "direct_absorption_at_589_nm_per_μm": 0, "efficiency_of_an_ideal_solar_cell_0.5_μm_thick_by_direct_absorption_percent": 3.2}, "structure": {"cell": {"a": 7.067, "b": 7.416, "c": 11.46, "alpha": 74.69, "beta": 78.04, "gamma": 89.45}, "sites": [["C", "2i", 0.0193, 0.2571, 0.1514], ["C", "2i", 0.0317, 0.2791, 0.7091], ["C", "2i", 0.0732, 0.7735, 0.0691], ["C", "2i", 0.1103, 0.7767, 0.1849], ["C", "2i", 0.1153, 0.2857, 0.9338], ["C", "2i", 0.1681, 0.8017, 0.8511], ["C", "2i", 0.1639, 0.2988, 0.0452], ["C", "2i", 0.2152, 0.8195, 0.9581], ["C", "2i", 0.2143, 0.3372, 0.7172], ["C", "2i", 0.281, 0.8305, 0.485], ["C", "2i", 0.2949, 0.0355, 0.465], ["C", "2i", 0.3393, 0.1565, 0.3531], ["C", "2i", 0.3564, 0.3624, 0.335], ["H", "2i", 0.0057, 0.2842, 0.6186], ["H", "2i", 0.0474, 0.271, 0.238], ["H", "2i", 0.2538, 0.8193, 0.19], ["H", "2i", 0.2754, 0.8314, 0.7651], ["H", "2i", 0.2625, 0.0847, 0.5477], ["H", "2i", 0.3296, 0.3856, 0.6367], ["H", "2i", 0.3606, 0.861, 0.9603], ["H", "2i", 0.3417, 0.6279, 0.4064], ["H", "2i", 0.3859, 0.3904, 0.8269], ["H", "2i", 0.3663, 0.3898, 0.1124], ["H", "2i", 0.3694, 0.1066, 0.2706], ["O", "2i", 0.2035, 0.7269, 0.5855], ["O", "2i", 0.3322, 0.4233, 0.4292], ["O", "2i", 0.3564, 0.7733, 0.3865], ["O", "2i", 0.3472, 0.3518, 0.037], ["O", "2i", 0.3991, 0.464, 0.2241], ["N", "2i", 0.2512, 0.3373, 0.826]], "relaxed_in": "r²SCAN+rVV10", "starting_structure": "a measured one from the Crystallography Open Database"}, "ground_state": {"method": "r²SCAN+rVV10", "program": "dft", "energy_above_hull_meV_per_atom": 205, "magnetic_order": "none"}, "notes_on_the_results": {"notes": ["Every transition is moved up by 0.80 eV, which makes the least direct gap 3.06 eV, as in HSE06. The band gap in HSE06 is 3.03 eV, and without phonons nothing is absorbed between the two.", "The transition across r²SCAN+rVV10's least direct gap, at the zone-boundary point k = (0, 0.5, 0), is forbidden or nearly so: its Kane energy 2|p|²/m is under 0.01 eV. The first transition at that point whose mean Kane energy is 1 eV or more lies 1.35 eV higher.", "Some polarisation reaches 1 per μm at 3.09 eV, and at 3.66 eV all of them do, a spread of 0.56 eV. The first polarisation lies at 22° from a and the last at 31° from b, 79° apart.", "Up to 10 eV, the mean ε₂, smoothed by 0.1 eV, has 8 peaks, of which the lowest in energy and the most prominent are 0.76 at 3.3 eV, 1.0 at 3.7 eV, 5.4 at 4.8 eV and 3.7 at 5.7 eV.", "Sunlight (AM1.5G) offers 1.7 mA/cm² above the band gap of 3.03 eV, of which a film 500 nm thick on a mirror, with no reflection at its front, absorbs 1.3. With only the radiative loss of a perfect absorber with that gap, a film's efficiency would be 3.2%.", "The remaining notes are on the crystal's structure and ground state.", "Its volume ends 5% smaller than in the measured structure from which it began. The calculation leaves out thermal and zero-point expansion."]}, "run_times": {"this_property": ["HSE06 single point with band energies (60 atoms, 18 k-points, bands at 7 k-points): 64 s on 32 vCPUs (Intel Xeon).", "r²SCAN+rVV10 single point with independent-particle optics (60 atoms, 36 k-points, 18-point k-mesh for the optics, 239 bands, k·p interpolation between the k-points): 52 s on 16 vCPUs (Intel Xeon).", "r²SCAN+rVV10 single point with independent-particle optics (60 atoms, 36 k-points, 1 k-point for the optics, 77 empty bands): 44 s on 16 vCPUs (Intel Xeon).", "Together these used 60 vCPU-minutes."]}}